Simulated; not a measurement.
{"formula": "CrTi2Te4", "space_group": "C2/m", "property": "relaxed structure and formation energy", "method": {"name": "r²SCAN", "program": "dft", "known_error": "On magnetic metals in our tests, it missed measured formation enthalpies by 0.08 eV per atom and volumes by 2% on average. Its competing phases and elements may have used any of our builds. Put on one zero, their energies agreed within 0.13 meV per atom in nine of ten, but about one magnetic run in fifty ended in another state."}, "notes": ["A learned potential took the relaxation's first steps, and DFT finished it. No distortion of lower symmetry was looked for, except any that an order of spins or orbitals brings, so the crystal may be unstable against one.", "The values with spin–orbit coupling rest on a further run, with no atom moved and the spins started along c. All the others leave it out.", "The hull is built from a list of measured and predicted phases of these elements, in the same method. Most of those were relaxed by a learned potential and then loosely by DFT, which in a few left the potential's cell as it was.", "In our tests the cohesive energies of 22 transition metals missed by 0.4 eV per atom on average, and a compound carries its elements' errors in proportion.", "A label such as Te1 counts that element's sites, in the structure's order.", "The relaxed crystal is itself among the listed phases, one from the Materials Project.", "r²SCAN can give a metal moments that are too large, or that the real one lacks, and can choose the wrong order."], "caution": "Some of these results are doubtful; see the notes after them.", "values": {"formation_energy_eV_per_atom": -0.745, "energy_above_hull_meV_per_atom": 0, "cohesive_energy_eV_per_atom": 3.88, "band_gap_eV": 0.0, "states_at_fermi_level_per_eV_per_atom": 0.26, "unenhanced_sommerfeld_coefficient_mJ_per_K2_per_mol_of_atoms": 0.6, "density_g_per_cm3": 6.16, "volume_Å3_per_atom": 25.33, "magnetic_order": "ferromagnetic", "kind_of_order_is_decided_in_this_method": true, "net_moment_μB_per_formula_unit": 6.0, "formation_energy_with_spin_orbit_eV_per_atom": -0.737, "band_gap_with_spin_orbit_eV": 0.0, "states_at_fermi_level_with_spin_orbit_per_eV_per_atom": 0.26, "dimensions_of_bonding": 3, "is_polar": false, "nearest_neighbours_Å": {"Ti–Te": 2.75, "Cr–Te": 2.83}, "neighbours": {"Cr": "6 Te at 2.83 Å [CrTe₆ octahedron, angles 87 to 93°]", "Ti": "6 Te at 2.75 to 2.98 Å, 1 Cr at 3.35 Å and 2 Ti at 3.50 Å [TiTe₆ octahedron, angles 78 to 101°]", "Te1": "3 Ti (1 at 2.75 and 2 at 2.76 Å) and 1 Cr at 2.83 Å", "Te2": "2 Cr at 2.83 Å and 3 Ti (2 at 2.90 and 1 at 2.98 Å)"}, "shortest_distances_of_other_pairs_Å": {"Cr–Cr": 3.89}, "lowest_mixture_of_other_formulas": [{"formula": "Ti3Te4", "space_group": "C2/m", "share_of_atoms": 0.5, "formation_energy_eV_per_atom": -0.864, "structure_is_from": "the Materials Project"}, {"formula": "Cr2TiTe4", "space_group": "C2/m", "share_of_atoms": 0.5, "formation_energy_eV_per_atom": -0.611, "structure_is_from": "the Materials Project"}], "energy_above_that_mixture_meV_per_atom": -8}, "structure": {"cell": {"a": 14.514, "b": 3.891, "c": 7.012, "beta": 116.44}, "sites": [["Cr", "2a", 0, 0, 0], ["Ti", "4i", 0.2559, 0, 0.2986], ["Te", "4i", 0.1109, 0, 0.45], ["Te", "4i", 0.3636, 0, 0.0231]], "relaxed_in": "r²SCAN", "before_relaxation": {"source": "a calculated one from the Materials Project", "space_group": "C2/m", "cell": {"a": 14.41, "b": 3.836, "c": 6.895, "beta": 117.1}, "sites": [["Cr", "2a", 0, 0, 0], ["Ti", "4i", 0.2531, 0, 0.2989], ["Te", "4i", 0.1069, 0, 0.4469], ["Te", "4i", 0.3645, 0, 0.031]]}}, "notes_on_the_results": {"notes": ["The states at the Fermi level are averaged over about 0.1 eV. Its bands overlap so little that this average may be what gives it most of them, so they and the Sommerfeld coefficient are only rough.", "Through its 6 Te, Cr shares faces with 2 Ti, edges with 2 Cr, and corners with 12 Ti. Through its 6 Te, Ti shares a face with 1 Cr, edges with 6 Ti, and corners with 6 Cr.", "The formation energy is relative to antiferromagnetic bcc Cr, ω-Ti (lower in r²SCAN than its usual form) and trigonal Te.", "Learned potentials relaxed some other structures of this formula and put them higher, and DFT didn't calculate them, so one may still be lower. The nearest is in space group Cm, and is estimated to lie about 25 meV per atom higher.", "It has no gap, as the valence and conduction bands overlap, by at least 0.18 eV.", "With spin–orbit coupling it has no gap, as the valence and conduction bands, of both spins together, overlap by at least 0.15 eV. Without it there is none, as they overlap by at least 0.18 eV. The two overlaps come from different k-points, so a change in them needn't all be the coupling's."]}, "run_times": {"relaxation_and_ground_state": ["The learned potential PET-OMat, first guess at the structure, which DFT may not use (7 atoms): 9 s on 4 vCPUs (AMD EPYC).", "r²SCAN single point (7 atoms, 60 k-points, spin-polarised): 25 s on 4 vCPUs (AMD EPYC 7R32).", "r²SCAN single point (7 atoms, 512 k-points, spin-polarised): 15 s on 16 vCPUs (AMD EPYC).", "r²SCAN relaxation (7 atoms, 240 k-points, spin-polarised, 7 steps): 5 s on one H100 GPU.", "r²SCAN single point, 3 runs (7 atoms, spin-polarised, light settings): from 16 s to 18 s (both of those: 200 k-points) on 4 vCPUs (AMD EPYC), summing to 50 s.", "r²SCAN single point, 17 runs (spin-polarised): from 5 s (7 atoms, 240 k-points, light settings) to 23 s (28 atoms, 60 k-points, light settings) on 16 vCPUs (AMD EPYC), summing to 3.4 min.", "r²SCAN relaxation (14 atoms, 135 k-points, spin-polarised, 5 steps): 25 s on 16 vCPUs (AMD EPYC).", "r²SCAN single point with band energies (7 atoms, 512 k-points, bands at 372 k-points, spin-polarised): 22 s on 16 vCPUs (AMD EPYC).", "r²SCAN single point with band energies, 4 runs (7 atoms, 512 k-points, spin-polarised): from 41 s (bands at 39 k-points) to 53 s (bands at 15 k-points) on 4 vCPUs (Intel Xeon 6975P-C), summing to 3.1 min.", "r²SCAN single point with density of states (7 atoms, 108 k-points, 864-point k-mesh for the density of states, spin-polarised): 18 s on 4 vCPUs (AMD EPYC 9R45).", "r²SCAN+SOC single point with density of states (7 atoms, 108 k-points, 864-point k-mesh for the density of states): 14 s on one H100 GPU.", "r²SCAN+SOC single point with band energies (7 atoms, 108 k-points, bands at 20 k-points): 2.0 min on 4 vCPUs (AMD EPYC 9R45).", "Together these used 98 vCPU-minutes and 18 s of an H100."]}}